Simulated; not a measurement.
{"material": "amorphous SiO₂/largely crystalline HfO₂ with an oxide layer of 75% Pr and 25% Sc", "family": "dipole layers between amorphous silica and largely crystalline hafnia", "design": {"dopant": "Pr", "codopant": "Sc", "share": 25}, "added_cations_1e14_per_cm2": {"Pr": 5.44, "Sc": 1.81}, "method": "Learned potentials made this structure. NEP89 quenched the two films, and PET-MAD relaxed them, and then, with every mass set to 25 u, melted the middle of the stack at 5000 K, held it at 3200 K for 4.5 ps, cooled it to 1400 K in 9 ps and then to 100 K, and relaxed it. r²SCAN in our DFT code at 500 eV (PAW, Γ point, dipole correction) then relaxed it for up to 12 steps, towards 0.12 eV/Å. Atoms tagged 0 stayed where the potentials put them, and those tagged 2 moved as one body. The undoped stacks' and crystalline oxides' values were calculated beforehand in our DFT code, with the same PAW files. A threshold shift is the vacuum step of a blank, which is the same stack with a layer of HfO₂, less this stack's. The learned potential is poor for open 4f shells, so it melted La in place of Pr, and only the DFT relaxation tells the two apart. There Pr is trivalent, with its 4f electrons held in the core, so their levels are left out of the gap.", "check_against_measurements": "This method missed its check: for six elements, differences between mean shifts were 0.32 V off, where 0.25 was allowed and predicting no change gives 0.44. That supports a large change's direction, and not its size. The other quantities are unchecked. No measured shift was compared for Pr. Measured with Sc alone, in other stacks: −0.05 V for a whole film of its oxide, with fixed charge taken out (Adachi et al., ECS Transactions 11(4), 157, 2007).", "limits": "There is no silicon channel, gate metal or fixed charge, and the layer was put at the interface by hand. The potentials have no explicit long-range electrostatics. PET-MAD's energies favour large dipoles more than r²SCAN's do, so it probably exaggerates differences between layers. The slab's free faces can set its gap. The melt's height is fixed by an assumed volume for each oxide, which the added thickness mostly repeats.", "note": "This is one small glass. Its step scatters from glass to glass by 0.6 to 1.2 V, depending on the layer, so only the mean of many is a prediction. A state's shares are as our DFT code divides it among the atoms, and another division would give other shares.", "caution": "Some of these results are doubtful; see the notes after them.", "zero_of_the_shifts": "The blank only adds HfO₂ to HfO₂, which should shift nothing, yet its vacuum step lies 0.26 ± 0.05 V from that of the stack with no layer, for an unknown cause. So the zero of these shifts is unsure by about that much, and those from the blank were mostly more negative than the measured ones.", "threshold_shift_of_all_cells_V": {"mean": -0.651, "standard_error": 0.072, "cells": 128, "mean_from_the_stack_with_no_layer": -0.387}, "r2SCAN": {"vacuum_step_hafnia_less_silica_eV": -1.385, "slab_gap_eV": 3.892, "highest_filled_state_shares": {"O": 0.92, "Si": 0.0, "Hf": 0.02, "Pr": 0.05, "Sc": 0.01}, "lowest_empty_state_shares": {"O": 0.4, "Si": 0.0, "Hf": 0.6, "Pr": 0.0, "Sc": 0.0}, "threshold_shift_V": 0.378, "largest_force_left_eV_per_angstrom": 0.08, "dopants": {"Pr": {"effective_coordination_number": 5.56, "oxygen_bond_angstrom": 2.422, "share_of_its_oxygens_on_Si": 0.38, "share_of_its_oxygens_on_Hf": 0.54}, "Sc": {"effective_coordination_number": 4.59, "oxygen_bond_angstrom": 2.036, "share_of_its_oxygens_on_Si": 0.3, "share_of_its_oxygens_on_Hf": 0.5}}, "Si_O_Si_bridges": 44, "oxygens_on_one_Si": 8, "O_O_bonds": 0}, "structure_from_the_learned_potentials": {"cell_angstrom": [10.5, 10.5, 29.0], "elements": "O Si O Si O O O O O O Si O Si O O O O Si O Si O O O Si O O Si O O O O Si Si Si O O Si O Si O O O O O O O Si Si Si O Si O Si Si O Si O O O O Si O Si Si O O O O O O Si O O Hf O O Hf Hf Hf Hf O Hf O O Hf O Hf Hf Hf Hf O Hf O O O Hf O O Hf Hf O O O O O O O O O O O Hf Hf O O O O O Hf O Hf Hf O Hf Hf O O O Hf O O O O O O O Hf O O O O O O O Pr Sc O O Pr Pr O O O Sc Pr O O O Pr O O O O Pr", "tags": "01110011101001001010010001100110000011100011000111010000011110111111101121121222211212222111122112211222212212121121222121121112222112111112121111111111111111111111", "positions_angstrom": [[3.092, 1.121, 7.509], [1.082, 9.209, 10.485], [5.425, 5.791, 9.619], [6.349, 8.863, 10.973], [2.183, 6.984, 5.718], [3.866, 6.94, 7.759], [1.834, 2.063, 9.664], [0.118, 7.923, 10.102], [3.953, 9.566, 13.553], [9.058, 6.115, 8.427], [3.639, 8.451, 12.398], [5.565, 9.463, 7.351], [1.804, 0.98, 8.475], [0.381, 5.263, 10.038], [3.583, 2.873, 5.695], [0.832, 9.074, 6.356], [7.102, 1.72, 10.319], [8.568, 6.41, 6.917], [1.826, 10.0, 9.258], [7.041, 9.083, 7.912], [3.903, 4.361, 7.992], [8.978, 6.196, 12.764], [1.005, 6.893, 8.03], [4.42, 4.039, 6.478], [9.868, 6.897, 6.027], [6.856, 7.33, 13.992], [7.157, 1.214, 11.871], [9.535, 0.22, 5.348], [8.294, 2.97, 7.978], [4.583, 0.567, 15.835], [4.803, 8.499, 11.205], [8.001, 0.454, 5.881], [0.483, 0.132, 6.083], [3.167, 1.306, 5.904], [6.786, 10.088, 5.143], [8.024, 4.979, 6.294], [1.694, 5.295, 11.006], [5.091, 3.635, 11.05], [7.468, 6.703, 12.642], [7.524, 7.674, 7.159], [7.779, 2.079, 5.702], [0.487, 0.898, 7.53], [6.877, 9.133, 9.487], [10.157, 4.276, 14.012], [7.997, 10.326, 7.41], [5.934, 3.531, 6.685], [3.774, 6.914, 6.114], [8.123, 2.822, 9.6], [2.082, 2.291, 11.253], [2.192, 8.77, 11.61], [7.532, 3.424, 6.626], [3.762, 7.053, 13.216], [3.947, 5.738, 8.865], [5.308, 9.598, 5.754], [4.627, 8.132, 5.402], [0.841, 7.464, 6.506], [4.285, 0.281, 5.336], [7.558, 4.243, 10.159], [6.622, 10.175, 11.926], [0.725, 1.977, 12.132], [9.98, 1.278, 11.382], [4.343, 5.45, 5.65], [10.441, 6.569, 9.19], [6.114, 4.791, 10.718], [9.555, 2.262, 10.144], [2.295, 3.875, 11.464], [3.258, 1.541, 12.007], [2.858, 5.955, 10.066], [8.71, 1.224, 12.382], [1.712, 0.873, 5.272], [10.413, 5.79, 13.462], [6.454, 5.467, 12.215], [3.755, 3.133, 21.85], [6.416, 8.578, 18.241], [2.578, 4.807, 20.081], [8.955, 8.379, 23.805], [1.028, 8.422, 18.394], [10.252, 3.128, 23.433], [2.341, 8.381, 22.332], [5.004, 3.129, 23.434], [6.476, 10.129, 22.042], [9.166, 3.257, 19.684], [2.577, 9.875, 18.117], [9.004, 6.628, 21.847], [8.99, 10.076, 19.744], [8.955, 1.381, 23.804], [10.252, 6.628, 23.432], [10.253, 10.128, 23.434], [7.589, 1.378, 22.329], [9.344, 0.133, 16.469], [2.487, 8.402, 20.233], [4.094, 3.25, 19.646], [8.531, 9.444, 15.14], [9.004, 10.127, 21.847], [3.706, 8.381, 23.808], [6.74, 4.665, 17.962], [2.893, 1.345, 20.148], [3.706, 4.885, 23.809], [2.34, 4.882, 22.333], [3.678, 6.616, 19.721], [7.403, 7.742, 11.428], [0.896, 4.879, 23.855], [3.706, 1.382, 23.807], [8.956, 4.88, 23.805], [1.227, 6.63, 22.044], [10.221, 8.385, 19.889], [9.006, 3.129, 21.846], [6.149, 8.378, 23.853], [10.203, 5.065, 19.972], [6.477, 3.128, 22.044], [3.891, 3.978, 14.167], [5.003, 10.128, 23.434], [5.514, 1.657, 17.229], [8.168, 9.567, 17.928], [6.148, 1.378, 23.855], [7.717, 4.857, 20.121], [1.226, 3.129, 22.045], [1.227, 10.131, 22.045], [7.59, 4.878, 22.329], [3.514, 2.481, 17.943], [2.339, 1.38, 22.333], [8.93, 6.656, 19.697], [10.44, 0.251, 18.511], [7.589, 8.379, 22.33], [3.804, 9.992, 19.716], [1.365, 4.36, 16.664], [8.251, 1.418, 20.164], [3.755, 10.13, 21.849], [5.003, 6.628, 23.433], [6.476, 6.628, 22.042], [3.755, 6.632, 21.849], [0.542, 2.967, 18.908], [7.69, 8.439, 20.218], [0.898, 8.379, 23.857], [2.338, 6.77, 18.219], [4.894, 5.195, 18.959], [1.087, 5.019, 18.448], [5.843, 3.498, 16.495], [7.431, 6.718, 18.248], [0.898, 1.378, 23.857], [5.676, 8.283, 16.449], [6.148, 4.878, 23.855], [5.897, 2.804, 19.04], [0.342, 9.026, 16.6], [1.518, 3.107, 14.893], [1.69, 1.455, 18.165], [8.412, 3.56, 17.859], [0.18, 6.798, 14.668], [8.892, 7.233, 15.936], [6.264, 9.849, 14.642], [9.803, 1.833, 15.567], [10.458, 10.283, 11.018], [5.437, 10.486, 18.629], [4.564, 2.833, 12.72], [4.99, 5.89, 14.74], [1.746, 1.14, 16.171], [7.361, 5.365, 15.994], [7.284, 1.082, 16.329], [2.7, 9.764, 15.592], [10.255, 6.643, 18.012], [6.389, 1.952, 13.094], [1.148, 5.936, 12.385], [4.943, 8.153, 19.562], [8.083, 3.195, 15.196]]}, "structure_after_r2SCAN": {"cell_angstrom": [10.5, 10.5, 29.0], "elements": "O Si O Si O O O O O O Si O Si O O O O Si O Si O O O Si O O Si O O O O Si Si Si O O Si O Si O O O O O O O Si Si Si O Si O Si Si O Si O O O O Si O Si Si O O O O O O Si O O Hf O O Hf Hf Hf Hf O Hf O O Hf O Hf Hf Hf Hf O Hf O O O Hf O O Hf Hf O O O O O O O O O O O Hf Hf O O O O O Hf O Hf Hf O Hf Hf O O O Hf O O O O O O O Hf O O O O O O O Pr Sc O O Pr Pr O O O Sc Pr O O O Pr O O O O Pr", "tags": "01110011101001001010010001100110000011100011000111010000011110111111101121121222211212222111122112211222212212121121222121121112222112111112121111111111111111111111", "positions_angstrom": [[3.092, 1.121, 7.509], [1.028, 9.214, 10.416], [5.41, 5.782, 9.632], [6.246, 8.901, 10.851], [2.183, 6.984, 5.718], [3.866, 6.94, 7.759], [1.82, 2.076, 9.644], [0.055, 7.937, 10.056], [3.951, 9.526, 13.36], [9.058, 6.115, 8.427], [3.597, 8.442, 12.203], [5.565, 9.463, 7.351], [1.804, 0.98, 8.475], [0.375, 5.253, 10.008], [3.583, 2.873, 5.695], [0.832, 9.074, 6.356], [7.089, 1.708, 10.26], [8.568, 6.41, 6.917], [1.825, 9.994, 9.222], [7.041, 9.083, 7.912], [3.903, 4.361, 7.992], [8.959, 6.405, 12.486], [1.005, 6.893, 8.03], [4.42, 4.039, 6.478], [9.868, 6.897, 6.027], [6.819, 7.486, 13.775], [7.146, 1.188, 11.798], [9.535, 0.22, 5.348], [8.294, 2.97, 7.978], [4.519, 0.777, 15.466], [4.674, 8.629, 10.946], [8.001, 0.454, 5.881], [0.483, 0.132, 6.083], [3.167, 1.306, 5.904], [6.786, 10.088, 5.143], [8.024, 4.979, 6.294], [1.68, 5.301, 10.981], [5.055, 3.599, 11.036], [7.404, 6.756, 12.476], [7.524, 7.674, 7.159], [7.779, 2.079, 5.702], [0.487, 0.898, 7.53], [6.903, 9.297, 9.461], [9.948, 4.339, 13.681], [7.997, 10.326, 7.41], [5.934, 3.531, 6.685], [3.774, 6.914, 6.114], [8.11, 2.833, 9.587], [2.06, 2.284, 11.228], [2.104, 8.768, 11.552], [7.532, 3.424, 6.626], [3.774, 7.01, 12.905], [3.947, 5.738, 8.865], [5.308, 9.598, 5.754], [4.627, 8.132, 5.402], [0.841, 7.464, 6.506], [4.285, 0.281, 5.336], [7.526, 4.237, 10.157], [6.581, 10.152, 11.874], [0.705, 1.943, 12.106], [9.955, 1.281, 11.326], [4.343, 5.45, 5.65], [10.431, 6.566, 9.178], [6.076, 4.758, 10.72], [9.551, 2.314, 10.13], [2.217, 3.866, 11.474], [3.217, 1.528, 11.998], [2.849, 5.937, 10.046], [8.686, 1.194, 12.312], [1.712, 0.873, 5.272], [10.293, 5.874, 13.278], [6.454, 5.408, 12.236], [3.656, 3.318, 21.423], [6.316, 8.744, 17.913], [2.478, 5.004, 19.664], [8.857, 8.564, 23.378], [0.928, 8.628, 17.989], [10.153, 3.313, 23.006], [2.242, 8.566, 21.905], [4.905, 3.314, 23.008], [6.377, 10.314, 21.616], [9.078, 3.428, 19.267], [2.513, 10.056, 17.686], [8.906, 6.813, 21.42], [8.908, 10.252, 19.321], [8.856, 1.566, 23.378], [10.153, 6.813, 23.006], [10.155, 10.313, 23.007], [7.49, 1.564, 21.902], [9.26, 0.288, 16.067], [2.373, 8.598, 19.804], [3.994, 3.449, 19.233], [8.475, 9.609, 14.734], [8.905, 10.312, 21.42], [3.608, 8.566, 23.381], [6.659, 4.853, 17.596], [2.78, 1.527, 19.732], [3.607, 5.07, 23.382], [2.241, 5.067, 21.906], [3.568, 6.807, 19.29], [7.175, 7.642, 11.173], [0.798, 5.064, 23.428], [3.607, 1.567, 23.38], [8.857, 5.065, 23.379], [1.128, 6.816, 21.617], [10.123, 8.567, 19.498], [8.907, 3.314, 21.42], [6.05, 8.563, 23.426], [10.102, 5.241, 19.576], [6.379, 3.313, 21.617], [3.778, 4.017, 13.988], [4.905, 10.313, 23.007], [5.437, 1.839, 16.863], [8.1, 9.676, 17.517], [6.049, 1.563, 23.429], [7.617, 5.036, 19.699], [1.128, 3.314, 21.619], [1.128, 10.316, 21.618], [7.492, 5.064, 21.902], [3.472, 2.615, 17.557], [2.24, 1.565, 21.906], [8.858, 6.838, 19.291], [10.389, 0.396, 18.12], [7.49, 8.564, 21.903], [3.704, 10.188, 19.298], [1.347, 4.486, 16.339], [8.16, 1.592, 19.734], [3.656, 10.315, 21.422], [4.904, 6.813, 23.006], [6.377, 6.813, 21.615], [3.657, 6.817, 21.422], [0.438, 3.145, 18.527], [7.583, 8.629, 19.807], [0.799, 8.564, 23.43], [2.237, 6.976, 17.798], [4.774, 5.398, 18.494], [0.987, 5.227, 18.042], [5.769, 3.675, 16.105], [7.352, 6.895, 17.859], [0.799, 1.563, 23.43], [5.554, 8.389, 16.144], [6.049, 5.063, 23.428], [5.811, 3.023, 18.672], [0.306, 9.225, 16.179], [1.416, 3.276, 14.493], [1.597, 1.676, 17.731], [8.332, 3.741, 17.441], [0.044, 6.781, 14.551], [8.718, 7.447, 15.642], [6.169, 9.954, 14.406], [9.767, 1.973, 15.232], [10.414, 10.302, 10.918], [5.365, 10.658, 18.249], [4.542, 2.786, 12.722], [4.984, 5.937, 14.528], [1.705, 1.387, 15.766], [7.253, 5.541, 15.631], [7.226, 1.235, 16.016], [2.604, 9.962, 15.248], [10.153, 6.849, 17.619], [6.4, 1.932, 13.033], [1.127, 5.989, 12.326], [4.836, 8.339, 19.207], [7.999, 3.323, 14.903]]}, "notes_on_the_results": {"known_limit": "Where our DFT code holds a lanthanide's 4f shell in the core, it uses pslibrary's PAW files with an added f projector. That projector was set by agreement with VASP, so a repeat in VASP isn't wholly independent. "}, "run_times": ["melt and quench of 2 cells with the learned potential PET-MAD, 64 runs (164 atoms): 2,229 to 6,141 s each on 4 vCPUs (AMD EPYC, Intel Xeon).", "r²SCAN relaxation in our DFT code, 128 runs (164 atoms): 141 to 1,591 s each on 16 vCPUs (AMD EPYC, Intel Xeon).", "HSE06 single point in our DFT code, 4 runs (164 atoms): 401 to 1,098 s each on 16 vCPUs (AMD EPYC, Intel Xeon)."]}